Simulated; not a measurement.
{"formula": "Rb2OsBr4F2", "space_group": "C2/m", "property": "electric field gradients and quadrupole couplings", "method": {"name": "r²SCAN+rVV10", "program": "dft", "known_error": "These runs use the DFT code's usual PAW data, as the ground state did."}, "notes": ["The gradients are for atoms at rest. Vzz is the tensor's principal value of largest size. A coupling is the size of eQVzz/h, for the isotope's tabulated quadrupole moment Q (Stone, IAEA, INDC(NDS)-0833, 2021).", "Spin–orbit coupling is left out, which can move the gradients at and beside Os. In our tests it moved some heavy elements' by next to nothing, and Bi's in Bi₂Se₃ by over half.", "We haven't compared a gradient at Os with measurement, so the known error doesn't cover it.", "The gradients are those of the magnetic state, whose order, uneven filling of the orbitals or slight distortion can give a site a gradient or an asymmetry that the structure's symmetry forbids. Where it makes a site's atoms differ, the largest is given. An NQR line leaves out the hyperfine field of that order, which would split it.", "The gradient at Os depends on how its open d shell is filled, which spin–orbit coupling, left out here, can change. In our tests on four salts of Fe with nearly degenerate d orbitals, the splittings were mostly 1.6 to 3 times too large.", "The remaining notes are on the crystal's structure and ground state.", "Without a U, the gap in r²SCAN+rVV10 of a compound with moments on an open d shell can be several times too narrow.", "The magnetic orders were compared without spin–orbit coupling, which is strong on Os, and can change which is lowest.", "r²SCAN+rVV10 can choose the wrong magnetic order, or give one to a crystal that really has none."], "caution": "The crystal's structure or ground state is in some doubt; see the notes after the results.", "structure": {"cell": {"a": 11.827, "b": 7.356, "c": 7.308, "beta": 128.17}, "sites": [["Rb", "4i", 0.2507, 0, 0.6973], ["Os", "2a", 0, 0, 0], ["Br", "8j", 0.0339, 0.2404, 0.7947], ["F", "4i", 0.2015, 0, 0.2546]], "relaxed_in": "r²SCAN+rVV10", "starting_structure": "a calculated one from the Alexandria database"}, "values": {"sites": {"Rb": {"Vzz_1e21_V_per_m2": 2.12, "asymmetry": 0.31, "isotope": "87Rb", "quadrupole_coupling_size_MHz": 6.85, "highest_NQR_line_MHz": 3.48}, "Os": {"Vzz_1e21_V_per_m2": 19.5, "asymmetry": 0.01, "Vzz_axis": "towards a neighbouring F", "isotope": "189Os", "quadrupole_coupling_size_MHz": 405, "highest_NQR_line_MHz": 202}, "Br": {"Vzz_1e21_V_per_m2": 37.3, "asymmetry": 0.24, "isotope": "79Br", "quadrupole_coupling_size_MHz": 278, "highest_NQR_line_MHz": 141}, "F": {"Vzz_1e21_V_per_m2": 12.0, "asymmetry": 0.02}}}, "ground_state": {"method": "r²SCAN+rVV10", "program": "dft", "energy_above_hull_meV_per_atom": 8, "magnetic_order": "antiferromagnetic"}, "notes_on_the_results": {"notes": ["By Löwdin's projections in the DFT code, Os's d orbitals hold 6.20 electrons, and dxy + dx²−y² − (dxz + dyz)/2 − dz² is +0.95, with z along the axis of Vzz. These counts move charge from anions to cations, so they compare only between sites with like neighbours, and to about 0.03 electron. A positive imbalance makes Vzz more positive, but uneven p orbitals, which aren't counted, often outweigh it.", "The remaining notes are on the crystal's structure and ground state.", "By the formula's charges, its Os has four 5d electrons, and in an octahedron spin–orbit coupling usually leaves such an ion with no moment (J = 0). So the real crystal may well have no moments on Os, and no order of them. In our tests K₂OsBr₆ and Ba₂YIrO₆ kept their moments even with the coupling, though both are really non-magnetic (Warzanowski et al., doi:10.1103/PhysRevB.108.125120, 2023; and Hammerath et al., arXiv:1707.06027, 2017)."]}, "run_times": {"this_property": ["r²SCAN+rVV10 single point with electric field gradients (18 atoms, 72 k-points, spin-polarised): 2.9 min on 4 vCPUs (Intel Xeon).", "r²SCAN+rVV10 single point (18 atoms, 72 k-points, spin-polarised): 50 s on 16 vCPUs (Intel Xeon).", "Together these used 25 vCPU-minutes."]}}